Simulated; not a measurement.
{"what": "The least recoil energy that knocks MoO off a surface, as in sputtering and in the ion step of plasma atomic layer etching", "surface": "a monolayer of MoS₂, then modified (S replaced by 2 O: 16 in the cell, or 11.5 per nm²)", "kick": "It's given to the group MoO, led by its Mo, along the outward normal. All its atoms get the same velocity, whereas a real collision usually hits one. Of a recoil of the Mo alone, only 86% would be the motion of the group as a whole, so its threshold could be quite different.", "series": "Other records change the material, its ending, the modifier, its coverage, the kicked atoms or the angle.", "method": "Born–Oppenheimer molecular dynamics in plane-wave PAW DFT, with r²SCAN in VASP, a cutoff of 400 eV and no dipole correction. It has Γ alone, Gaussian smearing of 0.08 eV, whose free energy it follows, and the PAW files Mo, O and S.", "search": "The kicked atoms are given one common velocity, and the rest start still, at 0 K. Velocity Verlet moves them on VASP's forces, with no thermostat and a time step that keeps each move under about 0.1 Å. As bonds stretch, the electrons are solved again from spin-polarised starts, and a lower state is taken. A trial near the threshold then goes back to about where that state became the lower. The energy that it still gains is added to the outward motion of the kicked atoms and their ligands. A trial ends once the leading atom has turned back, or has come clear, with whatever it carries, by 2.5 Å more than the covalent radii's sum and at least 4 Å, or by 0.8 Å less once it's over the whole slab and pulled by under 0.2 eV/Å. One that does neither in 1.6 ps or 700 steps, or that nears the slab's next image, counts as not leaving. One that is clear counts as leaving if it has energy to spare. That is its kinetic energy along the normal, less the binding that remains and the numerical drift of the total energy, of which a hot molecule, or one with atoms that weren't kicked, is charged only its rise's share. The binding comes from the slab and the fragment calculated apart, each neutral and as it stands. Kicks are tried until one that takes it off and one that doesn't lie within 6%. That assumes that a stronger kick never does less, which can fail where the atom runs into others or can take them with it. Where that seemed likely, a weaker kick was tried too.", "limits": "This is one site and one direction, and counts only the first flight. What leaves is taken to be neutral, and the electrons stay in their lowest state that was found. Their total spin is free to change, which a real flight may be too quick for, and would then cost more. There are no vibrations, which would spread the threshold, and no spin–orbit coupling, which would lower it for a heavy open-shell atom. It isn't the ion energy at which sputtering begins, since an ion passes on only part of its energy, and that has to be turned outwards.", "check_against_measurements": "Three thresholds in r²SCAN were checked against electron-beam damage. A threshold's largest part is the energy to free an atom, which was checked by 24 elements' cohesive energies, without zero-point or spin–orbit terms. In r²SCAN those are a mean of 0.36 eV (6%) off, and the differences between elements 0.51 eV (25%), of which 94% have the right sign. The three thresholds meet the marks that were set beforehand, and those differences miss theirs, of 20%. Neither check has a surface of this sort, so it's unchecked.", "slab": "Mo₁₆O₃₂S₁₆, over 140 Å². The sheet has the bulk crystal's lattice, and hangs free. The modified layer is the lowest, in r²SCAN+rVV10 in our DFT code, of those that learned potentials proposed after 34,861 trial structures. A plasma leaves a layer that is less ordered, and often thicker. Its lattice is r²SCAN+rVV10's, from our DFT code. Its free atoms were relaxed in r²SCAN in VASP, to a largest force of 0.04 eV/Å.", "threshold_in_r²SCAN": {"eV": 22.9, "between_eV": [22.3, 23.53], "found": "as the middle of those two kicks, to within 2.7%", "the_Mo_leaves_just_above_it_as": "MoO₂"}, "the_kicked_atoms": {"about": "In r²SCAN, before the kick. Bonds are judged by distance, up to 1.25 times the covalent radii's sum, but none is counted between a compound's cations, and only one for an H on a non-metal. Bader's charges scatter by about 0.1 e between like atoms.", "kicked_mass_Da": 111.9, "depth_of_the_Mo_under_the_highest_atom_Å": 1.85, "bonds_to_the_rest_Å": {"Mo–O": [1.87, 1.9, 1.93, 2.16, 2.47]}, "bonds_within_the_group_Å": {"Mo–O": [1.69]}, "in_the_way": "Going straight, a kicked Mo would pass 1.90 Å from O 38. They're 2.16 Å apart at rest, and their covalent radii sum to 2.20. That atom is carried off too.", "Bader_charges_e": {"the_kicked_Mo": 2.43, "the_whole_group": 1.85, "mean_of_the_atoms_that_hold_it": {"O": -0.92}}, "the_slab's_gap_on_these_k_points_eV": 0.98}, "frozen_removal_energy": {"about": "The energy to take the kicked atoms far away with every atom frozen, theirs and the slab's, as single points on the r²SCAN structure. The slab and the free atoms are each neutral, and each the lowest that a few starting spins led to. The other methods start from r²SCAN's electronic states, and only rVV10 has long-range dispersion. Nothing relaxes, so it's more than a desorption energy.", "eV": {"r²SCAN": 15.71, "r²SCAN+rVV10": 16.05, "PBEsol": 16.18, "RPBE": 14.0, "HSE06": 15.25}, "the_methods": "agree that it costs energy", "spread_eV": 2.18, "spread_%_of_r²SCAN's": 13.9, "moments_in_r²SCAN_μB": {"free MoO": 4, "the slab that is left": 3.91}}, "trials_in_r²SCAN": [{"kick_eV": 18.96, "outcome": "the Mo turned back", "after_fs": 772, "steps_calculated": 316, "highest_rise_of_the_group's_centre_Å": 6.68, "gained_by_changes_of_spin_state_eV": 0.06, "drift_of_the_total_energy_%_of_the_kick": 5.6}, {"kick_eV": 22.3, "outcome": "the Mo was still attached when the time ran out", "after_fs": 1602, "steps_calculated": 674, "highest_rise_of_the_group's_centre_Å": 10.61, "gained_by_changes_of_spin_state_eV": 0.01, "drift_of_the_total_energy_%_of_the_kick": 6.9}, {"kick_eV": 23.53, "outcome": "MoO₂ leaves", "after_fs": 211, "steps_calculated": 118, "highest_rise_of_the_group's_centre_Å": 6.24, "kinetic_energy_along_the_normal_eV": 1.2, "binding_that_remains_eV": 0.18, "spare_eV": 0.89, "gained_by_changes_of_spin_state_eV": 0.01, "drift_of_the_total_energy_%_of_the_kick": 0.9}, {"kick_eV": 27.88, "outcome": "MoO leaves", "after_fs": 141, "steps_calculated": 84, "highest_rise_of_the_group's_centre_Å": 6.78, "kinetic_energy_along_the_normal_eV": 8.1, "binding_that_remains_eV": 0.69, "spare_eV": 7.23, "gained_by_changes_of_spin_state_eV": 0.02, "drift_of_the_total_energy_%_of_the_kick": 0.7}], "the_slowest_flight_that_left": {"about": "In r²SCAN, after the kick of 23.53 eV. The rise, the kinetic energy and the pull are along the normal, for the centre of mass of the kicked atoms with any ligands that hung on them, less any that have broken away. Their moment is that within the PAW spheres, which hold only part of it.", "columns": ["fs", "rise_Å", "kinetic_energy_eV", "the_cell's_potential_energy_eV", "pull_back_eV_per_Å", "moment_μB"], "rows": [[8.42, 0.53, 21.4, 2.0, 6.35, 0.0], [17.08, 1.03, 18.2, 4.55, 5.8, 0.55], [25.85, 1.51, 15.85, 5.82, 4.06, 1.0], [36.43, 2.04, 14.42, 6.59, 2.35, 1.71], [46.14, 2.52, 13.02, 7.31, 3.55, 1.8], [58.24, 3.07, 10.73, 9.29, 4.69, 1.83], [69.41, 3.52, 8.46, 9.23, 5.29, 1.83], [84.01, 4.03, 5.66, 11.11, 5.65, 1.82], [101.69, 4.51, 3.17, 13.12, 3.77, 1.71], [125.09, 5.01, 2.17, 13.97, 3.48, 1.22], [157.09, 5.53, 1.31, 12.19, 0.13, 1.09], [191.17, 6.01, 0.82, 12.02, 1.52, 1.53]], "hardest_pull_eV_per_Å": 6.61, "at_a_rise_of_Å": 0.7, "as_MoO₂_comes_clear": {"angle_from_the_normal_deg": 47, "kinetic_energy_of_its_sideways_motion_eV": 1.41, "kinetic_energy_of_its_rotation_and_vibration_eV": 1.41, "kinetic_energy_of_the_slab_eV": 8.13, "largest_move_of_an_atom_of_the_slab_Å": 2.54}}, "tests_of_the_method": {"The frozen removal energy in r²SCAN on a shifted 2×2 mesh": {"eV": 15.77, "difference_eV": 0.06, "difference_%": 0.4}}, "structure": {"about": "In Å, with atoms counted from 0.", "cell": [[12.693, 0.0, 0.0], [-6.346, 10.992, 0.0], [0.0, 0.0, 19.4]], "symbols": ["S", "S", "S", "S", "S", "S", "S", "S", "S", "S", "S", "S", "S", "S", "S", "S", "Mo", "Mo", "Mo", "Mo", "O", "O", "O", "O", "O", "O", "O", "O", "Mo", "Mo", "Mo", "Mo", "O", "O", "O", "O", "O", "O", "O", "O", "Mo", "Mo", "Mo", "Mo", "O", "O", "O", "O", "O", "O", "O", "O", "Mo", "Mo", "Mo", "Mo", "O", "O", "O", "O", "O", "O", "O", "O"], "positions": [[1.682, 0.735, 1.542], [-0.113, 3.612, 2.115], [-1.379, 6.561, 2.162], [-3.154, 9.185, 2.179], [4.969, 1.064, 2.162], [3.193, 3.689, 2.178], [1.682, 6.231, 1.543], [-0.113, 9.108, 2.115], [8.028, 0.735, 1.542], [6.235, 3.615, 2.114], [4.968, 6.561, 2.163], [3.192, 9.185, 2.178], [11.313, 1.064, 2.162], [9.538, 3.689, 2.179], [8.028, 6.231, 1.543], [6.234, 9.11, 2.114], [1.453, 6.05, 5.793], [-1.284, 4.727, 3.527], [-3.525, 7.175, 3.05], [-2.732, 14.18, 6.473], [-1.914, 8.742, 4.84], [1.661, 7.528, 4.614], [-2.95, 5.739, 4.297], [0.476, 6.648, 7.034], [-4.135, 15.414, 6.496], [0.129, 5.221, 4.772], [-3.249, 12.502, 6.823], [-1.592, 14.642, 7.646], [1.453, 11.545, 5.793], [-1.284, 10.222, 3.527], [-3.524, 12.671, 3.049], [-2.732, 19.676, 6.474], [-1.916, 14.238, 4.84], [1.66, 13.023, 4.613], [-2.949, 11.234, 4.296], [0.475, 12.143, 7.034], [-4.135, 20.91, 6.496], [0.129, 10.716, 4.772], [-3.25, 17.997, 6.824], [-1.592, 20.138, 7.646], [7.798, 6.05, 5.793], [5.062, 4.727, 3.527], [2.822, 7.175, 3.05], [3.613, 14.18, 6.473], [4.431, 8.742, 4.84], [8.006, 7.527, 4.614], [3.397, 5.739, 4.296], [6.82, 6.647, 7.034], [2.211, 15.415, 6.496], [6.475, 5.22, 4.772], [3.095, 12.502, 6.823], [4.752, 14.642, 7.647], [7.8, 11.546, 5.792], [5.061, 10.223, 3.527], [2.821, 12.671, 3.05], [3.614, 19.676, 6.474], [4.433, 14.239, 4.84], [8.008, 13.023, 4.613], [3.396, 11.235, 4.296], [6.822, 12.144, 7.033], [2.211, 20.911, 6.495], [6.475, 10.717, 4.772], [3.095, 17.999, 6.823], [4.753, 20.138, 7.647]], "held_atoms": [], "kicked_atoms": [16, 23], "direction_of_the_kick": [0, 0, 1], "moves_of_over_0.2_Å_by_the_end_of_the_trial_at_23.53_eV": {"S 1": [0.1, 0.07, 0.49], "S 2": [0.0, 0.06, 0.2], "S 3": [-0.12, 0.08, 0.15], "S 4": [-0.04, 0.22, -0.07], "S 5": [-0.24, 0.15, 0.59], "S 6": [0.13, -0.08, 0.85], "S 7": [0.04, -0.1, 0.26], "S 8": [0.21, -0.24, 0.05], "S 9": [-0.22, -0.63, 0.89], "S 10": [-0.06, -0.43, 0.26], "S 11": [0.27, -0.01, 0.14], "S 12": [0.27, 0.37, 0.47], "S 13": [-0.23, -0.12, -0.38], "S 15": [-0.57, -0.45, 0.53], "Mo 16": [1.71, -0.56, 6.37], "Mo 17": [0.02, 0.18, 0.54], "Mo 19": [0.08, 0.34, 1.16], "O 20": [-0.05, 0.21, 0.05], "O 21": [0.41, 0.25, 0.89], "O 22": [-0.2, -0.09, 0.0], "O 23": [4.1, -2.02, 5.51], "O 24": [1.04, 0.63, 1.68], "O 25": [-0.45, 0.28, 0.56], "O 26": [-0.74, 0.57, 0.28], "O 27": [0.12, -0.82, 1.02], "Mo 31": [-0.73, -0.04, 0.38], "O 32": [0.15, 0.68, 1.15], "O 34": [0.14, 0.32, 0.21], "O 35": [-0.25, 0.5, -0.34], "O 36": [-0.31, 0.34, 0.67], "O 38": [-1.56, -1.45, 6.01], "O 39": [-1.97, -1.48, 0.62], "Mo 41": [-0.26, -0.18, 0.61], "Mo 42": [-0.03, 0.09, 0.84], "Mo 43": [-0.14, -0.07, 0.15], "O 44": [0.14, 0.42, 1.35], "O 45": [-0.27, -0.17, -0.21], "O 46": [0.13, 0.29, 0.73], "O 48": [-0.01, 0.04, 0.21], "O 49": [0.09, -0.28, 0.17], "O 50": [-0.2, -0.02, 0.18], "O 51": [-0.13, -0.17, 0.18], "Mo 52": [0.0, 0.34, 0.29], "Mo 53": [-0.02, 0.34, 0.42], "O 57": [-0.24, -0.02, -0.02], "O 58": [0.15, -0.01, 0.47], "O 59": [-0.55, -0.35, -0.23], "O 60": [0.13, 0.29, 0.08], "O 61": [0.23, -0.02, -0.27]}}, "run_times": ["r²SCAN relaxation in VASP (64 atoms): 1,970 s on 16 vCPUs (Intel Xeon).", "single point in VASP (r²SCAN), 6 runs (61 to 64 atoms): 109 to 1,829 s each on 16 vCPUs (AMD EPYC, Intel Xeon).", "single points of a free atom or molecule in VASP, in several spin states (r²SCAN), 3 runs (2 to 3 atoms): 163 to 406 s each on 16 vCPUs (AMD EPYC, Intel Xeon).", "a leg of a r²SCAN trajectory in VASP, 38 runs (64 atoms): 916 to 5,368 s each on 16 vCPUs (AMD EPYC, Intel Xeon).", "single points in VASP (r²SCAN, r²SCAN+rVV10, PBEsol, RPBE), 2 runs (62 to 64 atoms): 181 to 730 s each on 16 vCPUs (AMD EPYC, Intel Xeon).", "single points of a free atom or molecule in VASP, in several spin states (r²SCAN, r²SCAN+rVV10, PBEsol, RPBE) (2 atoms): 794 s on 16 vCPUs (AMD EPYC).", "r²SCAN single point in VASP, with Bader's charges by critic2 (64 atoms): 244 s on 16 vCPUs (AMD EPYC).", "single points in VASP (r²SCAN, HSE06), 2 runs (62 to 64 atoms): 601 to 1,275 s each on 16 vCPUs (AMD EPYC, Intel Xeon).", "single points of a free atom or molecule in VASP, in several spin states (r²SCAN, HSE06) (2 atoms): 542 s on 16 vCPUs (Intel Xeon)."]}